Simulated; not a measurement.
{"series": "Exchange of NEtMe in M(NEtMe)3 with NH3, in the gas", "what_changes": "the central atom, M", "about": "These values are gathered from the members' own records, and the series may have further members that aren't given here. A pair of members is compared in the methods that have both. The methods disagree on it if two put it in opposite orders, each by more than any stated margin, and it's otherwise too close to tell if one is within that margin. Signs are counted likewise. A percentage is null where the mean size is within the margin. Agreement between methods doesn't show that they're right.", "quantities": [{"quantity": "the reaction's enthalpy at 298 K, in kJ/mol", "methods_and_checks": ["Single points, in Gaussian bases, on PBE0-D3(BJ) structures, with shared vibrational and spin–orbit terms. CCSD(T) is in a triple-zeta basis, with MP2's correction to quadruple zeta. A member may never have been made. The check that follows covers only the members that are marked as within it. On 30 measured exchange enthalpies (nearly all the mean, per ligand, of replacing all of a centre's halides, methyls or hydrides with HF or water), ωB97M-V is off by a mean of 5 kJ/mol (11%), and passes the marks that were set beforehand."], "members": [{"member": "Sc(NEtMe)3", "ωB97M-V": -1.0, "PBE0-D3(BJ)": 2.2, "r²SCAN-D4": 0.7, "ωB97M(2)": 2.7, "CCSD(T)": 7.8}, {"member": "Y(NEtMe)3", "ωB97M-V": -2.1, "PBE0-D3(BJ)": 0.8, "r²SCAN-D4": 2.7, "ωB97M(2)": -0.9, "CCSD(T)": 0.7}, {"member": "La(NEtMe)3", "ωB97M-V": -1.2, "PBE0-D3(BJ)": 1.1, "r²SCAN-D4": 3.5, "ωB97M(2)": -0.3, "CCSD(T)": 0.9}, {"member": "B(NEtMe)3", "ωB97M-V": 0.2, "PBE0-D3(BJ)": -1.6, "r²SCAN-D4": -0.9, "ωB97M(2)": 1.1, "CCSD(T)": 2.3}, {"member": "Al(NEtMe)3", "ωB97M-V": -5.5, "PBE0-D3(BJ)": -4.8, "r²SCAN-D4": -6.2, "ωB97M(2)": -5.3, "CCSD(T)": -4.4}, {"member": "Ga(NEtMe)3", "ωB97M-V": -4.5, "PBE0-D3(BJ)": -5.0, "r²SCAN-D4": -4.3, "ωB97M(2)": -4.3, "CCSD(T)": -3.4}, {"member": "In(NEtMe)3", "ωB97M-V": -1.6, "PBE0-D3(BJ)": -1.7, "r²SCAN-D4": -0.3, "ωB97M(2)": -1.5, "CCSD(T)": -0.8}, {"member": "P(NEtMe)3", "ωB97M-V": 8.8, "PBE0-D3(BJ)": 6.4, "r²SCAN-D4": 6.0, "ωB97M(2)": 9.6, "CCSD(T)": 10.1}, {"member": "Sb(NEtMe)3", "ωB97M-V": 4.9, "PBE0-D3(BJ)": 5.1, "r²SCAN-D4": 3.0, "ωB97M(2)": 5.7, "CCSD(T)": 6.6}, {"member": "Bi(NEtMe)3", "ωB97M-V": 4.9, "PBE0-D3(BJ)": 4.9, "r²SCAN-D4": 3.5, "ωB97M(2)": 6.9, "CCSD(T)": 8.2}], "agreement": {"margin": 4.0, "all methods": {"on_each_member's_sign": {"agree": 2, "disagree": 0, "too_close_to_tell": 8}, "on_each_pair's_order": {"agree": 11, "disagree": 0, "too_close_to_tell": 34}}, "PBE0-D3(BJ) against ωB97M-V": {"on_each_member's_sign": {"agree": 5, "disagree": 0, "too_close_to_tell": 5}, "on_each_pair's_order": {"agree": 19, "disagree": 0, "too_close_to_tell": 26}, "mean_difference": 0.45, "mean_absolute_difference_as_percent_of_the_mean_size": null, "mean_absolute_difference_in_changes_between_members_as_percent_of_their_mean_size": 42.5}, "r²SCAN-D4 against ωB97M-V": {"on_each_member's_sign": {"agree": 3, "disagree": 0, "too_close_to_tell": 7}, "on_each_pair's_order": {"agree": 13, "disagree": 0, "too_close_to_tell": 32}, "mean_difference": 0.48, "mean_absolute_difference_as_percent_of_the_mean_size": null, "mean_absolute_difference_in_changes_between_members_as_percent_of_their_mean_size": 58.8}, "ωB97M(2) against ωB97M-V": {"on_each_member's_sign": {"agree": 5, "disagree": 0, "too_close_to_tell": 5}, "on_each_pair's_order": {"agree": 24, "disagree": 0, "too_close_to_tell": 21}, "mean_difference": 1.08, "mean_absolute_difference_as_percent_of_the_mean_size": null, "mean_absolute_difference_in_changes_between_members_as_percent_of_their_mean_size": 21.4}, "CCSD(T) against ωB97M-V": {"on_each_member's_sign": {"agree": 4, "disagree": 0, "too_close_to_tell": 6}, "on_each_pair's_order": {"agree": 22, "disagree": 0, "too_close_to_tell": 23}, "mean_difference": 2.51, "mean_absolute_difference_as_percent_of_the_mean_size": null, "mean_absolute_difference_in_changes_between_members_as_percent_of_their_mean_size": 42.0}}}, {"quantity": "the saddle point's enthalpy over the separate reactants at 298 K, in kJ/mol", "methods_and_checks": ["Single points, in Gaussian bases, on PBE0-D3(BJ) structures, with shared vibrational and spin–orbit terms. CCSD(T) is in a triple-zeta basis, with MP2's correction to quadruple zeta. A member may never have been made. The check that follows covers only the members that are marked as within it. A check on 9 measured activation energies (of β-hydride elimination from alkyls of B, Al and Ga, and of the decay of SiH4, Si2H6 and GeH4) missed its marks, as only 5 gave a saddle in PBE0. With ωB97M-V added for such saddles, 9 of the same cases give one, and ωB97M-V is off by a mean of 10 kJ/mol (6.3%), and most on Si2H6, whose saddle lies under its products. Its changes between like molecules are 83% off, and too few are clear for a verdict. Any complex of the two reactants isn't calculated here. Where a Lewis acid meets a base such as NH3 or H2O, the barrier from their complex can be higher by 100 kJ/mol or more."], "members": [{"member": "Sc(NEtMe)3", "note": "The saddle lies below the separate reactants, which first bind to each other. In enthalpy the saddle lies below the separate products, so parting those takes more than this barrier.", "ωB97M-V": -58.5, "PBE0-D3(BJ)": -66.5, "r²SCAN-D4": -65.8, "ωB97M(2)": -58.3, "CCSD(T)": -61.7}, {"member": "Y(NEtMe)3", "note": "The saddle lies below the separate reactants, which first bind to each other. In enthalpy the saddle lies below the separate products, so parting those takes more than this barrier.", "ωB97M-V": -59.7, "PBE0-D3(BJ)": -66.5, "r²SCAN-D4": -65.2, "ωB97M(2)": -58.9, "CCSD(T)": -61.9}, {"member": "La(NEtMe)3", "note": "The saddle lies below the separate reactants, which first bind to each other. In enthalpy the saddle lies below the separate products, so parting those takes more than this barrier.", "ωB97M-V": -38.4, "PBE0-D3(BJ)": -44.8, "r²SCAN-D4": -41.4, "ωB97M(2)": -37.8, "CCSD(T)": -39.4}, {"member": "B(NEtMe)3", "ωB97M-V": 117.9, "PBE0-D3(BJ)": 109.6, "r²SCAN-D4": 109.9, "ωB97M(2)": 121.0, "CCSD(T)": 119.5}, {"member": "Al(NEtMe)3", "note": "The saddle lies below the separate reactants, which first bind to each other. In enthalpy the saddle lies below the separate products, so parting those takes more than this barrier.", "ωB97M-V": -32.3, "PBE0-D3(BJ)": -44.9, "r²SCAN-D4": -46.5, "ωB97M(2)": -28.1, "CCSD(T)": -28.3}, {"member": "Ga(NEtMe)3", "note": "The saddle lies below the separate reactants, which first bind to each other. In enthalpy the saddle lies below the separate products, so parting those takes more than this barrier.", "ωB97M-V": -7.2, "PBE0-D3(BJ)": -17.1, "r²SCAN-D4": -20.3, "ωB97M(2)": -5.3, "CCSD(T)": -6.5}, {"member": "In(NEtMe)3", "note": "The saddle lies below the separate reactants, which first bind to each other. In enthalpy the saddle lies below the separate products, so parting those takes more than this barrier.", "ωB97M-V": -29.9, "PBE0-D3(BJ)": -38.5, "r²SCAN-D4": -42.9, "ωB97M(2)": -28.8, "CCSD(T)": -30.2}, {"member": "Sb(NEtMe)3", "ωB97M-V": 78.6, "PBE0-D3(BJ)": 65.4, "r²SCAN-D4": 59.8, "ωB97M(2)": 79.4, "CCSD(T)": 76.9}, {"member": "Bi(NEtMe)3", "ωB97M-V": 59.7, "PBE0-D3(BJ)": 46.5, "r²SCAN-D4": 41.8, "ωB97M(2)": 61.4, "CCSD(T)": 60.4}], "agreement": {"margin": 4.0, "all methods": {"on_each_member's_sign": {"agree": 9, "disagree": 0}, "on_each_pair's_order": {"agree": 32, "disagree": 1, "too_close_to_tell": 3}}, "PBE0-D3(BJ) against ωB97M-V": {"on_each_member's_sign": {"agree": 9, "disagree": 0}, "on_each_pair's_order": {"agree": 33, "disagree": 0, "too_close_to_tell": 3}, "mean_difference": -9.67, "mean_absolute_difference_as_percent_of_the_mean_size": 18.0, "mean_absolute_difference_in_changes_between_members_as_percent_of_their_mean_size": 4.3}, "r²SCAN-D4 against ωB97M-V": {"on_each_member's_sign": {"agree": 9, "disagree": 0}, "on_each_pair's_order": {"agree": 32, "disagree": 1, "too_close_to_tell": 3}, "mean_difference": -11.2, "mean_absolute_difference_as_percent_of_the_mean_size": 20.9, "mean_absolute_difference_in_changes_between_members_as_percent_of_their_mean_size": 8.9}, "ωB97M(2) against ωB97M-V": {"on_each_member's_sign": {"agree": 9, "disagree": 0}, "on_each_pair's_order": {"agree": 34, "disagree": 0, "too_close_to_tell": 2}, "mean_difference": 1.6, "mean_absolute_difference_as_percent_of_the_mean_size": 3.0, "mean_absolute_difference_in_changes_between_members_as_percent_of_their_mean_size": 2.0}, "CCSD(T) against ωB97M-V": {"on_each_member's_sign": {"agree": 9, "disagree": 0}, "on_each_pair's_order": {"agree": 34, "disagree": 0, "too_close_to_tell": 2}, "mean_difference": -0.156, "mean_absolute_difference_as_percent_of_the_mean_size": 3.2, "mean_absolute_difference_in_changes_between_members_as_percent_of_their_mean_size": 3.5}}}]}